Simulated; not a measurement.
{"subject": "Segregation of B in place of Si, at charge -1, to the Σ9 (221)[1-10] symmetric tilt boundary of Si (diamond)", "series": ["Guests in place of Si at the Σ9 (221)[1-10] symmetric tilt boundary of Si (diamond), in which the guest or its charge changes", "B in place of Si, at charge -1, at the grain boundaries of Si (diamond), in which the boundary changes"], "method": "Plane-wave PAW r²SCAN in our DFT code, at a cutoff of 300 eV, with no spin–orbit coupling, zero-point energy or entropy. The periodic cell has 204 sites and one guest for every 1.33 nm² of the boundary, 11.5 Å from its images. Its size is fixed, and its second boundary is 15.5 Å away. The learned potential PET-MAD proposed forms at the boundary from 48 starts, and another from 90 more. r²SCAN relaxed 9 of those forms, mostly the likeliest to be lowest, and then 9 distortions of its lowest. The perfect crystal, in a cell of 216 sites, was searched likewise. Throughout, the perfect crystal included, the guest replaces one Si atom. It may prefer another sort of site, which isn't compared here. A guest beside a vacancy wasn't tried, and a large one may lie lower there. Relaxations ran to 0.015 eV/Å, looser than the program's default, on 4 k-points with a Gaussian smearing of 0.01 eV. Each energy is a single point, with a search for lower electronic states, extrapolated to no smearing. The other cells' meshes are about as dense. The other methods are such single points on r²SCAN's lowest structures, scaled to their own volume of Si: HSE06 (300 eV, lengths × 0.999), DD-PBE0 (300 eV, lengths × 1.0024) and PBEsol (300 eV, lengths × 0.9978). DD-PBE0 is the dielectric-dependent hybrid, with 8.5% of exact exchange, from r²SCAN's ε∞ of the crystal. The hybrids' search is the program's lighter one, without its test of stability. The cell's charge is fixed, on a uniform background. No energy or level is corrected for its images, whose effect only partly cancels between sites, and the boundary has no space charge of its own. Levels are one-electron energies, averaged over the k-points and counted from the perfect crystal's valence edge in the same method. Up to four near the gap are listed, if they lie in it or have a fifth of their weight near the guest. Neighbours are an element's atoms up to 1.25 times as far as its nearest. A segregation energy is a form's energy less that of the guest's lowest form in the perfect crystal, so a negative one means that the boundary binds it. For that, the perfect crystal's form was copied to places in the middle of a grain of the same cell and relaxed there, and their mean is the zero. The other methods take one copy, and are corrected by how far that lies from the mean in r²SCAN. Whether the guest would dissolve or precipitate isn't tested.", "known_errors": "In our tests on 11 cases in semiconductors, twice the area moved the lowest segregation energy by 0.02 eV on average (5% of the mean size, and at most 0.15 eV). Harder searches on other potentials found a form over 0.05 eV lower, in the bulk or at the boundary, in none of 20 random cases.", "lab_check": "Too few measurements could be compared to pass or fail our segregation energies in semiconductors. The mean error of r²SCAN was 0.62 eV for 3 enthalpies in polycrystalline Si (52% of their size, with all of ours too weakly bound). The median of three of our higher-energy boundaries stood for a polycrystal.", "clean_boundary": {"method": "r²SCAN", "crystal": "diamond", "sigma": 9, "disorientation_deg": 38.94, "energy_J_m2": 0.226, "excess_volume_A": 0.08, "roomiest_hole_radius_A": 2.63, "roomiest_hole_radius_in_the_bulk_A": 2.36, "repeat_in_coincidence_cells": 1, "found_by": "A search of 747 trials on interatomic potentials, ranked by the learned PET-MAD, varied the grains' slide, the boundary's number of atoms and its repeat, at the crystal's composition. r²SCAN relaxed the lowest candidates, and this is the lowest of those that ended soundly, or the simplest that ties with it."}, "gap_of_the_perfect_crystal_eV": {"r²SCAN": 0.77, "HSE06": 1.13, "DD-PBE0": 0.99, "PBEsol": 0.47}, "in_the_perfect_crystal": [{"form": "in place of Si", "r²SCAN": {"site_without_the_guest": {"neighbours": "4 Si at a mean 2.36 Å", "Voronoi_volume_A3": 20.2}, "guest_to_neighbours_A": {"Si": [2.08, 2.08, 2.08, 2.08]}, "guest_Voronoi_volume_A3": 14.9, "largest_move_of_the_host_A": 0.27, "guest_Bader_charge_e": -1.43, "levels": []}}], "in_a_grains_middle": [{"form": "in place of Si", "r²SCAN": {"site_without_the_guest": {"neighbours": "4 Si at a mean 2.36 Å", "Voronoi_volume_A3": 20.3}, "guest_to_neighbours_A": {"Si": [2.08, 2.09, 2.09, 2.1]}, "guest_Voronoi_volume_A3": 15.0, "largest_move_of_the_host_A": 0.28, "guest_Bader_charge_e": -1.31, "levels": [], "copies_from_their_mean_eV": [-0.1, -0.1, 0.05, 0.05, 0.05, 0.05]}, "HSE06": {"levels": []}}], "at_the_boundary": [{"form": "in place of Si, 2.7 Å from the plane (the tightest site)", "such_places_per_nm2": 4.5, "r²SCAN": {"site_without_the_guest": {"neighbours": "4 Si at a mean 2.34 Å", "Voronoi_volume_A3": 19.4}, "guest_to_neighbours_A": {"Si": [2.03, 2.05, 2.07, 2.07]}, "guest_Voronoi_volume_A3": 14.2, "largest_move_of_the_host_A": 0.29, "guest_Bader_charge_e": -1.74, "levels": [], "segregation_energy_eV": -0.18}, "HSE06": {"levels": []}}, {"form": "in place of Si, 1.6 Å from the plane", "such_places_per_nm2": 4.5, "r²SCAN": {"site_without_the_guest": {"neighbours": "4 Si at a mean 2.34 Å", "Voronoi_volume_A3": 20.0}, "guest_to_neighbours_A": {"Si": [2.05, 2.07, 2.07, 2.09]}, "guest_Voronoi_volume_A3": 14.7, "largest_move_of_the_host_A": 0.28, "guest_Bader_charge_e": -1.6, "levels": [], "segregation_energy_eV": -0.17}}, {"form": "in place of Si, 1.2 Å from the plane", "such_places_per_nm2": 4.5, "r²SCAN": {"site_without_the_guest": {"neighbours": "4 Si at a mean 2.34 Å", "Voronoi_volume_A3": 20.2}, "guest_to_neighbours_A": {"Si": [2.06, 2.07, 2.07, 2.08]}, "guest_Voronoi_volume_A3": 14.9, "largest_move_of_the_host_A": 0.29, "guest_Bader_charge_e": -1.67, "levels": [], "segregation_energy_eV": -0.15}}, {"form": "in place of Si, 3.9 Å from the plane", "such_places_per_nm2": 4.5, "r²SCAN": {"site_without_the_guest": {"neighbours": "4 Si at a mean 2.36 Å", "Voronoi_volume_A3": 20.3}, "guest_to_neighbours_A": {"Si": [2.08, 2.09, 2.09, 2.09]}, "guest_Voronoi_volume_A3": 14.9, "largest_move_of_the_host_A": 0.29, "guest_Bader_charge_e": -1.37, "levels": [], "segregation_energy_eV": 0.02}}, {"form": "in place of Si, 2.9 Å from the plane", "such_places_per_nm2": 4.5, "r²SCAN": {"site_without_the_guest": {"neighbours": "4 Si at a mean 2.36 Å", "Voronoi_volume_A3": 20.5}, "guest_to_neighbours_A": {"Si": [2.09, 2.09, 2.09, 2.1]}, "guest_Voronoi_volume_A3": 15.1, "largest_move_of_the_host_A": 0.27, "guest_Bader_charge_e": -1.27, "levels": [], "segregation_energy_eV": 0.03}}, {"form": "in place of Si, 0.3 Å from the plane", "such_places_per_nm2": 4.5, "r²SCAN": {"site_without_the_guest": {"neighbours": "4 Si at a mean 2.36 Å", "Voronoi_volume_A3": 20.3}, "guest_to_neighbours_A": {"Si": [2.04, 2.09, 2.09, 2.12]}, "guest_Voronoi_volume_A3": 14.9, "largest_move_of_the_host_A": 0.29, "guest_Bader_charge_e": -1.4, "levels": [], "segregation_energy_eV": 0.04}}, {"form": "in place of Si, 2.1 Å from the plane (the roomiest site)", "such_places_per_nm2": 4.5, "r²SCAN": {"site_without_the_guest": {"neighbours": "4 Si at a mean 2.36 Å", "Voronoi_volume_A3": 21.4}, "guest_to_neighbours_A": {"Si": [2.08, 2.08, 2.08, 2.11]}, "guest_Voronoi_volume_A3": 15.7, "largest_move_of_the_host_A": 0.31, "guest_Bader_charge_e": -1.46, "levels": [], "segregation_energy_eV": 0.05}}], "lowest_form": {"segregation_energy_eV": {"r²SCAN": -0.18, "HSE06": -0.19, "DD-PBE0": -0.18, "PBEsol": -0.15}, "agreement": "The methods agree on the sign. In r²SCAN, HSE06, DD-PBE0 and PBEsol the boundary binds the guest. They span 0.04 eV, or 21% of the largest.", "second_code": "On the same structures and the relaxations' k-points, VASP's r²SCAN differs from our DFT code's by -0.001 eV, or 0.6% of the value."}, "structure": {"about": "The lowest form at the boundary, relaxed in r²SCAN, in Å, from the guest outwards. The boundary is normal to z.", "cell": [[11.549, 0.0, 0.0], [0.0, 11.549, 0.0], [0.0, 0.0, 31.003]], "atoms": "B 0.00 0.00 0.00; Si 0.00 0.58 -1.95; Si 0.00 1.62 1.26; Si -1.71 -1.06 0.51; Si 1.71 -1.06 0.51; Si 0.00 0.49 3.33; Si -1.90 -0.84 2.90; Si 1.90 -0.84 2.90; Si 0.00 -1.26 -3.43; Si -1.88 1.90 -2.56; Si 1.88 1.90 -2.56; Si -1.88 3.03 1.02; Si 1.88 3.03 1.02; Si -1.90 -3.15 -0.61; Si 1.90 -3.15 -0.61; Si -3.79 -0.02 -0.01; Si 3.80 -0.02 -0.01; Si -1.91 -2.56 -2.93; Si 1.91 -2.56 -2.93; Si -1.93 3.82 -1.20; Si 1.93 3.82 -1.20; Si -3.84 1.82 1.43; Si 3.84 1.82 1.43; Si -3.85 0.67 -2.21; Si 3.85 0.67 -2.21; Si 0.00 -4.50 -0.23; Si -3.83 0.46 3.34; Si 3.83 0.46 3.35; Si 3.85 -1.30 -3.48; Si -3.85 -1.30 -3.48; Si 0.00 5.12 -1.61; Si -1.92 -2.69 4.30; Si 1.92 -2.69 4.30; Si 0.00 -3.96 3.92; Si 0.00 -5.31 2.00; Si 0.00 1.27 5.56; Si 0.00 -0.65 -5.73; Si 1.91 2.55 -4.81; Si -1.91 2.55 -4.81; Si 1.90 4.89 2.41; Si -1.90 4.89 2.41; Si -3.82 -4.47 -0.20; Si 3.82 -4.47 -0.20; Si -5.77 -1.20 0.58; Si 0.00 3.84 -5.24; Si -1.92 -4.46 -4.32; Si 1.92 -4.46 -4.32; Si -1.92 0.64 -6.20; Si 1.92 0.64 -6.20; Si -5.77 -0.84 2.94; Si -3.84 5.15 -1.60; Si 3.84 5.15 -1.60; Si -5.77 3.07 1.03; Si -5.77 1.95 -2.60; Si -5.77 -3.22 -0.62; Si -3.84 -3.97 3.92; Si 3.84 -3.97 3.92; Si -1.92 2.55 6.01; Si 1.92 2.55 6.01; Si -3.83 -5.32 2.00; Si 3.83 -5.32 2.00; Si 1.92 4.56 4.77; Si -1.92 4.56 4.77; Si -3.85 1.25 5.57; Si 3.85 1.25 5.57; Si 0.00 -5.77 -3.88; Si -5.77 -2.56 -2.93; Si 3.85 -0.66 -5.76; Si -3.85 -0.66 -5.76; Si 0.00 -0.64 6.97; Si -5.77 3.86 -1.19; Si -1.92 -1.95 6.55; Si 1.92 -1.95 6.55; Si 3.84 3.84 -5.22; Si -3.84 3.84 -5.22; Si 0.00 -2.55 -7.14; Si -5.77 -2.71 4.32; Si -1.92 -3.82 -6.60; Si 1.92 -3.82 -6.60; Si 0.00 5.76 5.38; Si 3.85 -5.76 -3.88; Si -3.85 -5.76 -3.88; Si -5.77 2.57 -4.84; Si -5.77 4.93 2.41; Si -3.85 -0.65 6.98; Si 3.85 -0.65 6.98; Si 5.77 -4.47 -4.32; Si 5.77 0.64 -6.20; Si -3.85 -2.57 -7.16; Si 3.85 -2.57 -7.16; Si -5.77 2.54 6.00; Si 0.00 4.48 -7.49; Si 3.85 5.76 5.38; Si -3.85 5.76 5.38; Si -5.77 4.56 4.77; Si -1.92 1.29 -8.48; Si 1.92 1.29 -8.48; Si -5.77 -1.96 6.56; Si -1.92 -3.84 7.98; Si 1.92 -3.84 7.98; Si -1.93 3.20 8.31; Si 1.93 3.20 8.32; Si 0.00 -5.13 7.60; Si 0.00 0.00 9.25; Si 0.00 2.59 -8.90; Si 3.84 4.47 -7.47; Si -3.84 4.47 -7.47; Si -5.77 -3.82 -6.60; Si 0.00 -1.91 -9.45; Si 0.00 4.46 8.88; Si -3.85 -5.13 7.60; Si 3.85 -5.13 7.60; Si 1.92 5.76 -7.87; Si -1.92 5.76 -7.87; Si 1.92 1.30 9.71; Si -1.92 1.30 9.71; Si -3.85 0.00 9.26; Si 3.85 0.00 9.26; Si -3.85 2.59 -8.90; Si 3.85 2.59 -8.90; Si 1.92 -0.62 -9.89; Si -1.92 -0.62 -9.89; Si 5.77 1.29 -8.48; Si 3.85 -1.91 -9.46; Si -3.85 -1.92 -9.46; Si -5.77 -3.84 7.98; Si -5.77 3.20 8.31; Si 3.85 4.46 8.88; Si -3.85 4.46 8.88; Si 0.00 -1.92 10.63; Si 1.92 -3.21 10.23; Si -1.92 -3.21 10.23; Si 5.77 5.75 -7.86; Si -5.77 1.30 9.70; Si 0.00 -3.92 -10.70; Si 5.77 -0.62 -9.89; Si 3.85 -1.93 10.63; Si -3.85 -1.93 10.63; Si -1.92 -5.13 -10.10; Si 1.92 -5.13 -10.10; Si 0.00 3.33 -11.15; Si 3.85 -3.93 -10.70; Si -3.85 -3.93 -10.70; Si 5.77 -3.21 10.23; Si -3.85 3.33 -11.14; Si 3.85 3.33 -11.14; Si 1.92 0.16 -12.12; Si -1.92 0.16 -12.12; Si 0.00 5.11 11.16; Si 1.92 1.95 11.99; Si -1.92 1.95 11.99; Si -1.92 4.59 -11.56; Si 1.92 4.59 -11.56; Si 0.00 1.48 -12.54; Si 5.77 -5.14 -10.09; Si 1.92 -5.14 11.60; Si -1.93 -5.14 11.60; Si -3.85 5.11 11.16; Si 3.85 5.11 11.16; Si 0.00 -1.30 12.88; Si 0.00 3.21 12.55; Si 3.85 1.48 -12.54; Si -3.85 1.48 -12.54; Si 1.92 -0.01 13.27; Si -1.93 -0.01 13.27; Si 5.77 0.16 -12.12; Si 5.77 1.95 11.99; Si 3.85 -1.30 12.88; Si -3.85 -1.30 12.88; Si 3.85 3.20 12.55; Si -3.85 3.20 12.55; Si 5.77 4.59 -11.56; Si 0.00 -4.29 -13.06; Si 5.77 -5.14 11.60; Si 1.92 -1.18 -14.05; Si -1.93 -1.18 -14.05; Si 3.85 -4.30 -13.06; Si -3.85 -4.30 -13.06; Si 5.77 -0.01 13.27; Si 0.00 -3.18 14.30; Si 0.00 -2.44 -14.46; Si 1.92 -4.49 13.88; Si -1.93 -4.49 13.88; Si 1.92 -5.61 -13.48; Si -1.92 -5.61 -13.48; Si 0.00 1.85 -14.90; Si 3.85 -3.18 14.30; Si -3.85 -3.18 14.30; Si 3.85 -2.44 -14.46; Si -3.85 -2.44 -14.46; Si 5.77 -1.18 -14.05; Si 0.00 3.86 14.86; Si 3.85 1.85 -14.90; Si -3.85 1.85 -14.90; Si -1.93 0.64 15.49; Si 1.92 0.64 15.49; Si 5.77 -4.49 13.88; Si 5.77 -5.61 -13.48; Si 3.85 3.86 14.86; Si -3.85 3.86 14.86; Si -1.92 5.15 15.29; Si 1.92 5.15 15.29; Si 5.77 0.65 15.49; Si 5.77 5.15 15.29"}, "run_times": ["relaxations with the learned potential PET-MAD, which propose the guest's sites, 2 runs (204 to 216 atoms): 62 to 158 s each on 16 vCPUs (AMD EPYC, Intel Xeon).", "r²SCAN relaxation in our DFT code, 31 runs (204 to 216 atoms): 67 to 510 s each on 8 vCPUs (AMD EPYC, AMD EPYC 9755, Intel Xeon).", "drawing starts for a learned potential, 2 runs (204 to 216 atoms): 3 to 5 s each on 4 vCPUs (AMD EPYC).", "relaxations with a learned potential, and not DFT, 2 runs (204 to 216 atoms): 2 to 9 s each on one shared H100.", "r²SCAN single point, with a search for lower electronic states, in our DFT code, 16 runs (204 to 216 atoms): 238 to 1,350 s each on 8 vCPUs (AMD EPYC, Intel Xeon).", "r²SCAN band edges of the perfect crystal in our DFT code (2 atoms): 3 s on 16 vCPUs (AMD EPYC).", "HSE06 stresses of the perfect crystal, for its lattice, in our DFT code (2 atoms): 7 s on 16 vCPUs (AMD EPYC).", "HSE06 single point, with a search for lower electronic states, in our DFT code, 3 runs (204 atoms): 24 to 31 s each on one H100.", "HSE06 band edges of the perfect crystal in our DFT code (2 atoms): 5 s on 16 vCPUs (AMD EPYC).", "r²SCAN electronic permittivity of the perfect crystal in our DFT code (2 atoms): 3 s on 16 vCPUs (AMD EPYC).", "DD-PBE0 stresses of the perfect crystal, for its lattice, in our DFT code (2 atoms): 12 s on 16 vCPUs (AMD EPYC).", "DD-PBE0 single point, with a search for lower electronic states, in our DFT code, 3 runs (204 atoms): 24 to 27 s each on one H100.", "DD-PBE0 band edges of the perfect crystal in our DFT code (2 atoms): 5 s on 16 vCPUs (AMD EPYC).", "PBEsol stresses of the perfect crystal, for its lattice, in our DFT code (2 atoms): 3 s on 16 vCPUs (AMD EPYC).", "PBEsol single point, with a search for lower electronic states, in our DFT code, 3 runs (204 atoms): 393 to 619 s each on 8 vCPUs (AMD EPYC 9755, Intel Xeon).", "PBEsol band edges of the perfect crystal in our DFT code (2 atoms): 3 s on 16 vCPUs (AMD EPYC)."]}